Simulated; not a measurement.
{"formula": "C7H10NO6P", "space_group": "P-1", "property": "spin–orbit splittings at the band edges", "method": {"name": "r²SCAN with spin–orbit coupling", "program": "dft", "known_error": "In our tests on 11 semiconductors with no atom heavier than tellurium, r²SCAN's split-off energies were typically 5% under the measured ones (in Carrier and Wei, arXiv:cond-mat/0403409), while its gaps are usually too narrow, and its spin splittings have had only one test against measurement (Sakano et al., arXiv:1205.3005)."}, "notes": ["The bands, and so the gap, were made self-consistent with spin–orbit coupling, with no atom moved.", "The crystal has an inversion, which with time reversal keeps every level twofold, so no band's spins are split.", "Coordinates of k are in the reciprocal axes of the conventional cell.", "The remaining notes are on the crystal's structure and ground state.", "In a crystal of molecules, the gap in r²SCAN+rVV10 was typically 35 to 45% narrower than by G₀W₀ in our tests."], "values": {"r²SCAN_gap_without_the_coupling_eV": 3.92, "r²SCAN_gap_with_the_coupling_eV": 3.92, "valence_top_at": "zone-boundary point k = (0.5, 0, 0)", "conduction_bottom_at": "zone-boundary point k = (0, 0.5, −0.5)", "valence_spin_splitting_meV": 0, "valence_spin_splitting_coefficient_α_eV_Å": 0, "conduction_spin_splitting_meV": 0, "conduction_spin_splitting_coefficient_α_eV_Å": 0}, "structure": {"cell": {"a": 4.806, "b": 9.8, "c": 10.181, "alpha": 106.78, "beta": 100.27, "gamma": 94.4}, "sites": [["C", "2i", 0.0339, 0.1833, 0.4488], ["C", "2i", 0.0908, 0.7426, 0.3232], ["C", "2i", 0.1206, 0.3769, 0.7168], ["C", "2i", 0.1308, 0.8387, 0.4586], ["C", "2i", 0.2399, 0.3033, 0.4896], ["C", "2i", 0.274, 0.7645, 0.2265], ["C", "2i", 0.2831, 0.4003, 0.6239], ["H", "2i", -0.0042, 0.8928, 0.6552], ["H", "2i", 0.0219, 0.5404, 0.8777], ["H", "2i", 0.1544, 0.0056, 0.91], ["H", "2i", 0.2061, 0.4239, 0.9339], ["H", "2i", 0.2936, 0.9312, 0.491], ["H", "2i", 0.3716, 0.3185, 0.4176], ["H", "2i", 0.3763, 0.543, 0.8763], ["H", "2i", 0.3315, 0.8135, 0.839], ["H", "2i", 0.4486, 0.4923, 0.6594], ["H", "2i", 0.4609, 0.1045, 0.8044], ["P", "2i", 0.2257, 0.2072, 0.0795], ["O", "2i", 0.0465, 0.8451, 0.8852], ["O", "2i", 0.2405, 0.1087, 0.9268], ["O", "2i", 0.262, 0.3623, 0.0818], ["O", "2i", 0.2871, 0.6719, 0.1188], ["O", "2i", 0.4278, 0.8936, 0.2681], ["O", "2i", 0.4776, 0.1813, 0.1873], ["N", "2i", 0.1845, 0.4771, 0.8581]], "relaxed_in": "r²SCAN+rVV10", "starting_structure": "a measured one from the Crystallography Open Database"}, "ground_state": {"method": "r²SCAN+rVV10", "program": "dft", "energy_above_hull_meV_per_atom": 128, "magnetic_order": "none"}, "notes_on_the_results": {"notes": ["Without the coupling, neither edge is a threefold level that lies clear of the other bands, so no split-off energy is given.", "The remaining notes are on the crystal's structure and ground state.", "Its volume ends 5% smaller than in the measured structure from which it began. The calculation leaves out thermal and zero-point expansion."]}, "run_times": {"this_property": ["r²SCAN single point, 2 runs (50 atoms): 7 s (24 k-points) and 16 s (96 k-points) on 16 vCPUs (AMD EPYC).", "r²SCAN single point with band energies, 2 runs (50 atoms, 24 k-points): 9 s (bands at 21 k-points) and 13 s (bands at 68 k-points) on 16 vCPUs (AMD EPYC).", "r²SCAN+SOC single point with band energies (50 atoms, 24 k-points, with a search for the band edges over many further k-points): 29 s on 16 vCPUs (AMD EPYC).", "Together these used 20 vCPU-minutes."]}}